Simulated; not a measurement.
{"material": "In₀.₀₆₂₅Ga₀.₉₃₇₅N/In₀.₂₅Al₀.₅Ga₀.₂₅N on ZnO(10−10)", "family": "junctions of wurtzite nitrides and oxides", "design": {"substrate": "ZnO", "face": "10-10", "first": "In0.0625Ga0.9375N", "second": "In0.25Al0.5Ga0.25N"}, "junction": "In₀.₀₆₂₅Ga₀.₉₃₇₅N/In₀.₂₅Al₀.₅Ga₀.₂₅N on ZnO(10−10)", "substrate": "ZnO", "face": "10-10", "method": "VASP 6.6.1, with our DFT code for larger cells. Each layer is strained to the substrate's lattice and relaxed in r²SCAN+rVV10. Its band edges are HSE06's, plus the shift that spin–orbit coupling gives the valence edge in r²SCAN. A superlattice of the two, relaxed in r²SCAN, lines them up. An alloy's conduction edge is the centre of its lowest unfolded valley. For the second layer, our DFT code then relaxed the small cell and several random ones of 256 atoms in r²SCAN+rVV10, under the same strain, and calculated their levels in HSE06. The random cells' mean edges take the place of the small cell's. They are lined up with that cell by the mean potential at their atoms. The two programs' energies are matched at the small cell's highest filled and lowest empty levels, and our DFT code's unfolded weights are scaled to match VASP's in the small cell. The superlattice, the spin–orbit shift and the structures that are shown are the small cell's.", "check_against_measurements": {"summary": "Against ten measured wurtzite junctions, all with GaN or ZnO as one side, changes in the barrier for holes were worse than predicting none. That comes from ScAlN on GaN, which missed a second-hand value (Jin et al., 2020, as quoted by Lonergan et al., 2026) by 0.79 eV. Our DFT code gives the same barrier within 0.01, and the cause is unchecked. Scandium was left out of these rules after that was seen. The other nine missed by 0.07 on average, where their measured barriers average only 0.11 and none is over 0.25, so they miss the bar too. Of four barriers for electrons, two came out at about half the measured value, and one at over twice it. Larger barriers are unchecked, and the gaps weren't scored.", "properties": {"barrier for electrons": {"bar": "missed, with only four measured junctions against the six needed, which were 0.18 eV off on barriers that average 0.33", "least_change_taken_as_resolved": "0.35 eV"}, "barrier for holes": {"bar": "missed, with an error in a change of 0.25 eV, or 0.09 without one junction with scandium, where predicting no change has 0.17 and the bar is half of that", "least_change_taken_as_resolved": "0.35 eV"}}, "failed": {"barrier for holes, counting one junction with scandium, which was then left out of the family": "an error in a change of 0.25 eV, against a bar of 0.09 and 0.17 for predicting no change"}}, "limits": "The atoms are at rest and the interfaces abrupt. Each layer is taken as coherent and uniform, whether or not it could be grown so. This method's gaps are mostly too small, by up to about 0.3 eV in cubic III–V compounds, 0.5 in cubic II–VI ones and 0.9 in ZnO, so it can close a narrow gap that is really open. In the second layer, the small cell lines indium up in a chain, which tends to lift and split its top valence levels. That is why the edges are from larger cells. The splitting and the structures that are shown, the superlattice's too, have the chain, and aren't the random alloy's. The random cells' standard errors are only from the scatter between them, and their edges aren't known to have converged with their size. In the second layer, the highest level of some random cells is a tail state with little of Γ's weight, and their band itself lies lower. The alloy of the first layer has only its small cell. An alloy's small cell can split its top valence bands without any strain, which lifts its valence edge. The small cell also mixes the valleys, so the conduction edge can lie 0.3 eV or more above the cell's lowest level, and is then uncertain by about 0.1. The check against measurements was made without the larger cells, so it doesn't test that step.", "definition": "A barrier is the step in energy that a carrier meets in passing from the first layer into the second, as the mean of the superlattice's two interfaces. For electrons it is the second layer's conduction edge less the first's, and for holes the first layer's valence edge less the second's.", "barriers_eV": {"HSE06": {"electrons": -0.02, "holes": 0.279}, "HSE06 with spin–orbit coupling": {"electrons": -0.02, "holes": 0.278}}, "alignment_as_calculated": "of type II, with electrons in the second layer and holes in the first, whose edges lie 2.87 eV apart, though its smaller barrier is near enough to zero for the method's error to change the type", "first_layer": {"material": "In0.0625Ga0.9375N", "cell": "one special quasirandom structure of 32 atoms", "unstrained_a_by_Vegards_law_A": 3.204, "mean_strain_in_plane_percent": 0.37, "strain_along_growth_axis_percent": -0.26, "mean_tensile_stress_in_plane_GPa": 1.2, "mean_bond_lengths_A": {"Ga–N": 1.955, "In–N": 2.098}, "band_gap_eV": {"HSE06": 2.886, "HSE06 with spin–orbit coupling": 2.889}, "HSE06_valleys_above_conduction_edge_eV": {"Γ": [0.0], "U": [2.35, 2.3, 2.35], "M": [3.35, 3.16, 3.35], "K": [3.35]}, "r2SCAN_splitting_of_top_two_valence_bands_by_strain_and_the_cells_low_symmetry_eV": 0.055, "structure_before_relaxing": {"cell_A": [[10.428, 0.0, 0.0], [0.0, 6.456, 0.0], [0.0, -3.228, 5.537]], "symbols": ["In", "N", "Ga", "N", "Ga", "N", "Ga", "N", "Ga", "N", "Ga", "N", "Ga", "N", "Ga", "N", "Ga", "N", "Ga", "N", "Ga", "N", "Ga", "N", "Ga", "N", "Ga", "N", "Ga", "N", "Ga", "N"], "positions_A": [[1.304, 0.0, 1.846], [3.259, 0.0, 1.846], [3.91, 1.614, 0.923], [0.652, 1.614, 0.923], [1.304, -1.614, 4.614], [3.259, -1.614, 4.614], [3.91, 0.0, 3.691], [0.652, 0.0, 3.691], [1.304, 3.228, 1.846], [3.259, 3.228, 1.846], [3.91, 4.842, 0.923], [0.652, 4.842, 0.923], [1.304, 1.614, 4.614], [3.259, 1.614, 4.614], [3.91, 3.228, 3.691], [0.652, 3.228, 3.691], [6.518, 0.0, 1.846], [8.473, 0.0, 1.846], [9.124, 1.614, 0.923], [5.866, 1.614, 0.923], [6.518, -1.614, 4.614], [8.473, -1.614, 4.614], [9.124, 0.0, 3.691], [5.866, 0.0, 3.691], [6.518, 3.228, 1.846], [8.473, 3.228, 1.846], [9.124, 4.842, 0.923], [5.866, 4.842, 0.923], [6.518, 1.614, 4.614], [8.473, 1.614, 4.614], [9.124, 3.228, 3.691], [5.866, 3.228, 3.691]]}, "structure_after_relaxing": {"cell_A": [[10.428, 0.0, 0.0], [0.0, 6.456, 0.0], [0.0, -3.228, 5.535]], "symbols": ["In", "N", "Ga", "N", "Ga", "N", "Ga", "N", "Ga", "N", "Ga", "N", "Ga", "N", "Ga", "N", "Ga", "N", "Ga", "N", "Ga", "N", "Ga", "N", "Ga", "N", "Ga", "N", "Ga", "N", "Ga", "N"], "positions_A": [[1.311, -0.0, 1.838], [3.43, 0.0, 1.839], [3.946, 1.63, 0.915], [0.595, 1.712, 0.873], [1.289, -1.603, 4.616], [3.262, -1.61, 4.61], [3.945, -0.0, 3.708], [0.595, 0.0, 3.803], [1.29, 3.228, 1.835], [3.263, 3.228, 1.837], [3.946, 4.826, 0.915], [0.595, 4.744, 0.873], [1.289, 1.603, 4.616], [3.262, 1.61, 4.61], [3.895, 3.228, 3.693], [0.664, 3.228, 3.697], [6.512, 0.0, 1.843], [8.483, 0.0, 1.839], [9.084, 1.631, 0.915], [5.897, 1.622, 0.923], [6.514, -1.621, 4.607], [8.462, -1.624, 4.601], [9.085, -0.0, 3.708], [5.896, -0.0, 3.704], [6.514, 3.228, 1.853], [8.461, 3.228, 1.853], [9.084, 4.825, 0.915], [5.897, 4.834, 0.923], [6.514, 1.621, 4.607], [8.462, 1.624, 4.601], [9.122, 3.228, 3.692], [5.855, 3.228, 3.696]]}}, "second_layer": {"material": "In0.25Al0.5Ga0.25N", "cell": "one special quasirandom structure of 32 atoms, and 12 random cells of 256 for its edges", "unstrained_a_by_Vegards_law_A": 3.232, "mean_strain_in_plane_percent": -0.01, "strain_along_growth_axis_percent": 0.02, "mean_tensile_stress_in_plane_GPa": -0.7, "mean_bond_lengths_A": {"Al–N": 1.916, "Ga–N": 1.96, "In–N": 2.105}, "band_gap_eV": {"HSE06": 3.144, "HSE06 with spin–orbit coupling": 3.147}, "standard_errors_of_the_random_cells_mean_eV": {"valence_edge": 0.021, "conduction_edge": 0.007, "gap": 0.027}, "small_cells_HSE06_valleys_above_its_own_conduction_edge_eV": {"Γ": [0.0], "U": [2.14, 2.07, 2.09], "K": [2.83], "M": [3.05, 2.94, 2.94]}, "small_cells_r2SCAN_splitting_of_top_two_valence_bands_by_strain_and_its_low_symmetry_eV": 0.098, "small_cells_own_highest_level_above_the_valence_edge_eV": 0.216, "structure_before_relaxing": {"cell_A": [[10.428, 0.0, 0.0], [0.0, 6.456, 0.0], [0.0, -3.228, 5.598]], "symbols": ["In", "N", "Al", "N", "Ga", "N", "Al", "N", "In", "N", "Ga", "N", "Ga", "N", "In", "N", "Ga", "N", "Al", "N", "In", "N", "Al", "N", "Al", "N", "Al", "N", "Al", "N", "Al", "N"], "positions_A": [[1.304, 0.0, 1.866], [3.259, 0.0, 1.866], [3.91, 1.614, 0.933], [0.652, 1.614, 0.933], [1.304, -1.614, 4.665], [3.259, -1.614, 4.665], [3.91, 0.0, 3.732], [0.652, 0.0, 3.732], [1.304, 3.228, 1.866], [3.259, 3.228, 1.866], [3.91, 4.842, 0.933], [0.652, 4.842, 0.933], [1.304, 1.614, 4.665], [3.259, 1.614, 4.665], [3.91, 3.228, 3.732], [0.652, 3.228, 3.732], [6.518, 0.0, 1.866], [8.473, 0.0, 1.866], [9.124, 1.614, 0.933], [5.866, 1.614, 0.933], [6.518, -1.614, 4.665], [8.473, -1.614, 4.665], [9.124, 0.0, 3.732], [5.866, 0.0, 3.732], [6.518, 3.228, 1.866], [8.473, 3.228, 1.866], [9.124, 4.842, 0.933], [5.866, 4.842, 0.933], [6.518, 1.614, 4.665], [8.473, 1.614, 4.665], [9.124, 3.228, 3.732], [5.866, 3.228, 3.732]]}, "structure_after_relaxing": {"cell_A": [[10.428, 0.0, 0.0], [0.0, 6.456, 0.0], [0.0, -3.228, 5.599]], "symbols": ["In", "N", "Al", "N", "Ga", "N", "Al", "N", "In", "N", "Ga", "N", "Ga", "N", "In", "N", "Ga", "N", "Al", "N", "In", "N", "Al", "N", "Al", "N", "Al", "N", "Al", "N", "Al", "N"], "positions_A": [[1.317, -0.016, 1.856], [3.462, 0.026, 1.881], [3.957, 1.628, 0.937], [0.499, 1.598, 0.836], [1.235, -1.598, 4.685], [3.259, -1.486, 4.751], [3.901, 0.02, 3.757], [0.56, 0.002, 3.82], [1.257, 3.241, 1.844], [3.374, 3.206, 1.734], [4.003, 4.828, 0.909], [0.441, 4.856, 0.819], [1.224, 1.595, 4.687], [3.193, 1.482, 4.723], [3.921, 3.211, 3.756], [0.576, 3.221, 3.839], [6.507, 0.026, 1.888], [8.495, 0.004, 1.88], [9.079, 1.606, 0.924], [5.843, 1.66, 1.054], [6.543, -1.581, 4.664], [8.65, -1.614, 4.653], [9.108, 0.005, 3.739], [5.793, 0.15, 3.716], [6.568, 3.211, 1.862], [8.487, 3.215, 1.861], [9.011, 4.839, 0.913], [5.988, 4.808, 0.901], [6.567, 1.605, 4.647], [8.465, 1.593, 4.649], [9.09, 3.207, 3.74], [6.047, 3.1, 3.658]]}}, "superlattice_before_relaxing": {"cell_A": [[10.428, 0.0, 0.0], [0.0, 6.456, 0.0], [0.0, 0.0, 22.268]], "symbols": ["In", "N", "Ga", "N", "Ga", "N", "Ga", "N", "Ga", "N", "Ga", "N", "Ga", "N", "Ga", "N", "Ga", "N", "Ga", "N", "Ga", "N", "Ga", "N", "Ga", "N", "Ga", "N", "Ga", "N", "Ga", "N", "In", "N", "Ga", "N", "Ga", "N", "Ga", "N", "Ga", "N", "Ga", "N", "Ga", "N", "Ga", "N", "Ga", "N", "Ga", "N", "Ga", "N", "Ga", "N", "Ga", "N", "Ga", "N", "Ga", "N", "Ga", "N", "In", "N", "Al", "N", "Ga", "N", "Al", "N", "In", "N", "Ga", "N", "Ga", "N", "In", "N", "Ga", "N", "Al", "N", "In", "N", "Al", "N", "Al", "N", "Al", "N", "Al", "N", "Al", "N", "In", "N", "Al", "N", "Ga", "N", "Al", "N", "In", "N", "Ga", "N", "Ga", "N", "In", "N", "Ga", "N", "Al", "N", "In", "N", "Al", "N", "Al", "N", "Al", "N", "Al", "N", "Al", "N"], "positions_A": [[1.311, 6.456, 1.838], [3.43, 0.0, 1.839], [3.946, 1.63, 0.915], [0.595, 1.712, 0.873], [1.289, 4.853, 4.616], [3.262, 4.846, 4.61], [3.945, -0.0, 3.708], [0.595, -0.0, 3.803], [1.29, 3.228, 1.835], [3.263, 3.228, 1.837], [3.946, 4.826, 0.915], [0.595, 4.744, 0.873], [1.289, 1.603, 4.616], [3.262, 1.61, 4.61], [3.895, 3.228, 3.693], [0.664, 3.228, 3.697], [6.512, 0.0, 1.843], [8.483, -0.0, 1.839], [9.084, 1.631, 0.915], [5.897, 1.622, 0.923], [6.514, 4.835, 4.607], [8.462, 4.832, 4.601], [9.085, -0.0, 3.708], [5.896, 6.456, 3.704], [6.514, 3.228, 1.853], [8.461, 3.228, 1.853], [9.084, 4.825, 0.915], [5.897, 4.834, 0.923], [6.514, 1.621, 4.607], [8.462, 1.624, 4.601], [9.122, 3.228, 3.692], [5.855, 3.228, 3.696], [1.311, 3.228, 7.373], [3.43, 3.228, 7.374], [3.946, 4.858, 6.45], [0.595, 4.94, 6.408], [1.289, 1.625, 10.151], [3.262, 1.618, 10.145], [3.945, 3.228, 9.243], [0.595, 3.228, 9.338], [1.29, -0.0, 7.37], [3.263, -0.0, 7.372], [3.946, 1.598, 6.45], [0.595, 1.516, 6.408], [1.289, 4.831, 10.151], [3.262, 4.838, 10.145], [3.895, -0.0, 9.228], [0.664, 0.0, 9.232], [6.512, 3.228, 7.378], [8.483, 3.228, 7.374], [9.084, 4.859, 6.45], [5.897, 4.85, 6.458], [6.514, 1.607, 10.142], [8.462, 1.604, 10.136], [9.085, 3.228, 9.243], [5.896, 3.228, 9.239], [6.514, -0.0, 7.388], [8.461, -0.0, 7.388], [9.084, 1.597, 6.45], [5.897, 1.606, 6.458], [6.514, 4.849, 10.142], [8.462, 4.852, 10.136], [9.122, -0.0, 9.227], [5.855, 6.456, 9.231], [1.317, 6.44, 12.926], [3.462, 0.026, 12.951], [3.957, 1.628, 12.007], [0.499, 1.598, 11.906], [1.235, 4.858, 15.755], [3.259, 4.97, 15.821], [3.901, 0.02, 14.827], [0.56, 0.002, 14.89], [1.257, 3.241, 12.915], [3.374, 3.206, 12.804], [4.003, 4.828, 11.979], [0.441, 4.856, 11.889], [1.224, 1.595, 15.757], [3.193, 1.482, 15.793], [3.921, 3.211, 14.826], [0.576, 3.221, 14.909], [6.507, 0.026, 12.958], [8.495, 0.004, 12.95], [9.079, 1.606, 11.994], [5.843, 1.66, 12.124], [6.543, 4.875, 15.734], [8.65, 4.842, 15.723], [9.108, 0.005, 14.809], [5.793, 0.15, 14.786], [6.568, 3.211, 12.932], [8.487, 3.215, 12.931], [9.011, 4.839, 11.983], [5.988, 4.808, 11.971], [6.567, 1.605, 15.717], [8.465, 1.593, 15.719], [9.09, 3.207, 14.81], [6.047, 3.1, 14.728], [1.317, 3.212, 18.525], [3.462, 3.254, 18.55], [3.957, 4.856, 17.606], [0.499, 4.826, 17.505], [1.235, 1.63, 21.354], [3.259, 1.742, 21.42], [3.901, 3.248, 20.426], [0.56, 3.23, 20.489], [1.257, 0.013, 18.513], [3.374, 6.434, 18.403], [4.003, 1.6, 17.578], [0.441, 1.628, 17.488], [1.224, 4.823, 21.356], [3.193, 4.71, 21.392], [3.921, 6.439, 20.425], [0.576, 6.449, 20.508], [6.507, 3.254, 18.557], [8.495, 3.232, 18.548], [9.079, 4.834, 17.593], [5.843, 4.888, 17.723], [6.543, 1.647, 21.333], [8.65, 1.614, 21.322], [9.108, 3.233, 20.408], [5.793, 3.378, 20.385], [6.568, 6.439, 18.531], [8.487, 6.443, 18.53], [9.011, 1.611, 17.582], [5.988, 1.58, 17.57], [6.567, 4.833, 21.316], [8.465, 4.821, 21.318], [9.09, 6.435, 20.409], [6.047, 6.328, 20.326]]}, "superlattice_after_relaxing": {"cell_A": [[10.428, 0.0, 0.0], [0.0, 6.456, 0.0], [0.0, 0.0, 22.268]], "symbols": ["In", "N", "Ga", "N", "Ga", "N", "Ga", "N", "Ga", "N", "Ga", "N", "Ga", "N", "Ga", "N", "Ga", "N", "Ga", "N", "Ga", "N", "Ga", "N", "Ga", "N", "Ga", "N", "Ga", "N", "Ga", "N", "In", "N", "Ga", "N", "Ga", "N", "Ga", "N", "Ga", "N", "Ga", "N", "Ga", "N", "Ga", "N", "Ga", "N", "Ga", "N", "Ga", "N", "Ga", "N", "Ga", "N", "Ga", "N", "Ga", "N", "Ga", "N", "In", "N", "Al", "N", "Ga", "N", "Al", "N", "In", "N", "Ga", "N", "Ga", "N", "In", "N", "Ga", "N", "Al", "N", "In", "N", "Al", "N", "Al", "N", "Al", "N", "Al", "N", "Al", "N", "In", "N", "Al", "N", "Ga", "N", "Al", "N", "In", "N", "Ga", "N", "Ga", "N", "In", "N", "Ga", "N", "Al", "N", "In", "N", "Al", "N", "Al", "N", "Al", "N", "Al", "N", "Al", "N"], "positions_A": [[1.304, 6.435, 1.832], [3.426, -0.019, 1.826], [3.903, 1.656, 0.953], [0.625, 1.724, 0.907], [1.28, 4.853, 4.625], [3.255, 4.85, 4.631], [3.938, -0.006, 3.71], [0.593, -0.002, 3.8], [1.29, 3.236, 1.87], [3.258, 3.244, 1.887], [3.956, 4.796, 0.915], [0.571, 4.72, 0.891], [1.282, 1.602, 4.618], [3.26, 1.605, 4.618], [3.895, 3.233, 3.725], [0.653, 3.229, 3.716], [6.505, -0.018, 1.86], [8.482, -0.001, 1.809], [9.123, 1.634, 0.891], [5.841, 1.626, 1.065], [6.513, 4.838, 4.64], [8.46, 4.833, 4.61], [9.081, -0.002, 3.7], [5.892, 6.441, 3.721], [6.508, 3.251, 1.881], [8.455, 3.222, 1.836], [9.066, 4.814, 0.868], [5.93, 4.835, 0.836], [6.508, 1.619, 4.615], [8.456, 1.621, 4.604], [9.113, 3.228, 3.691], [5.855, 3.245, 3.724], [1.3, 3.225, 7.385], [3.423, 3.223, 7.397], [3.939, 4.856, 6.471], [0.588, 4.934, 6.412], [1.279, 1.593, 10.139], [3.273, 1.595, 10.198], [3.927, 3.223, 9.275], [0.601, 3.226, 9.357], [1.283, 0.001, 7.352], [3.258, 0.003, 7.376], [3.942, 1.599, 6.461], [0.587, 1.521, 6.405], [1.265, 4.863, 10.137], [3.253, 4.857, 10.153], [3.887, 0.004, 9.227], [0.653, 0.003, 9.187], [6.508, 3.229, 7.403], [8.482, 3.227, 7.411], [9.079, 4.857, 6.471], [5.892, 4.85, 6.485], [6.51, 1.609, 10.152], [8.452, 1.599, 10.208], [9.082, 3.226, 9.297], [5.885, 3.234, 9.261], [6.51, 0.0, 7.408], [8.455, 0.0, 7.414], [9.077, 1.597, 6.466], [5.895, 1.607, 6.473], [6.517, 4.849, 10.17], [8.459, 4.856, 10.211], [9.112, 0.001, 9.265], [5.851, 6.452, 9.252], [1.319, 6.462, 12.929], [3.464, 0.046, 12.959], [3.989, 1.603, 11.967], [0.461, 1.577, 11.862], [1.246, 4.861, 15.746], [3.27, 4.968, 15.799], [3.909, 0.028, 14.822], [0.564, 0.006, 14.892], [1.242, 3.225, 12.871], [3.369, 3.194, 12.735], [3.993, 4.862, 11.975], [0.463, 4.88, 11.872], [1.234, 1.596, 15.757], [3.201, 1.492, 15.781], [3.911, 3.211, 14.775], [0.591, 3.22, 14.889], [6.509, 0.041, 12.944], [8.495, 0.005, 12.981], [9.037, 1.6, 12.019], [5.891, 1.657, 12.0], [6.541, 4.864, 15.699], [8.652, 4.84, 15.716], [9.112, 0.007, 14.819], [5.8, 0.159, 14.773], [6.572, 3.197, 12.91], [8.495, 3.221, 12.947], [9.03, 4.854, 12.029], [5.954, 4.81, 12.06], [6.572, 1.604, 15.708], [8.472, 1.598, 15.717], [9.101, 3.208, 14.811], [6.039, 3.08, 14.701], [1.331, 3.215, 18.512], [3.473, 3.26, 18.527], [3.968, 4.86, 17.585], [0.509, 4.832, 17.501], [1.246, 1.66, 21.363], [3.245, 1.762, 21.361], [3.92, 3.253, 20.394], [0.56, 3.234, 20.471], [1.259, 0.01, 18.541], [3.378, 6.433, 18.396], [4.01, 1.6, 17.565], [0.454, 1.621, 17.493], [1.251, 4.79, 21.372], [3.208, 4.693, 21.377], [3.931, 6.437, 20.425], [0.584, 6.442, 20.563], [6.514, 3.251, 18.534], [8.501, 3.232, 18.515], [9.086, 4.835, 17.575], [5.854, 4.889, 17.699], [6.549, 1.645, 21.344], [8.659, 1.619, 21.245], [9.114, 3.235, 20.355], [5.808, 3.366, 20.364], [6.576, 6.441, 18.512], [8.499, 6.443, 18.509], [9.022, 1.611, 17.568], [5.994, 1.578, 17.556], [6.563, 4.832, 21.283], [8.465, 4.817, 21.243], [9.099, 6.433, 20.379], [6.054, 6.337, 20.307]]}, "run_times": ["r²SCAN+rVV10 relaxation of the 32-atom cell in our DFT code (32 atoms): 21 s on 16 vCPUs (Intel Xeon).", "HSE06 levels of the 32-atom cell in our DFT code (32 atoms): 48 s on 16 vCPUs (Intel Xeon).", "r²SCAN+rVV10 relaxation of a random cell of 256 atoms in our DFT code, 12 runs (256 atoms): 147 to 455 s each on 32 vCPUs (AMD EPYC, Intel Xeon).", "HSE06 levels of a random cell of 256 atoms in our DFT code, 6 runs (256 atoms): 143 to 211 s each on 32 vCPUs (AMD EPYC, Intel Xeon).", "HSE06 levels of a random cell of 256 atoms in our DFT code, 6 runs (256 atoms): 16 to 23 s each on one H100."]}